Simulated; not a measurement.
{"formula": "CuHg2AlSe4", "space_group": "I-4", "property": "vacancy", "of": {"defect": "Cu vacancy", "charge": 0}, "method": {"name": "r²SCAN+rVV10 supercell, relaxed in a fixed cell", "program": "dft", "known_error": "In 25 pure metals the vacancy's energy was 0.3 eV from the measured one on average and up to 1.1 eV off, and five vacancies other than O's in compounds with a gap were 0.2 to 1.1 eV too low; no alloy or metallic compound was checked, and of magnetic compounds only two oxides, whose O vacancies were 0.3 and 0.9 eV too high."}, "notes": ["It is in a supercell of 64 atoms that repeats every 11.8 Å.", "In the compound the chemical potential of Cu is at most its element's, and wherever it is lower, the vacancy costs less by as much.", "This functional tends to spread holes that may really be localised, with a distortion and a deep level, and no starting structure was made to localise a single one.", "Only the neutral defect was calculated, though in a crystal with a gap a charged one may cost less.", "The values leave out spin–orbit coupling.", "The remaining notes are on the crystal's structure and ground state.", "r²SCAN+rVV10 puts Cu's and Ag's filled d levels too high, so such a compound's gap is typically 0.6 to 1.1 eV too narrow, and can close."], "caution": "Some of these results are doubtful; see the notes after them.", "structure": {"cell": {"a": 5.887, "c": 11.466}, "sites": [["Cu", "2a", 0, 0, 0], ["Hg", "2b", 0, 0, 0.5], ["Hg", "2c", 0, 0.5, 0.25], ["Al", "2d", 0, 0.5, 0.75], ["Se", "8g", 0.21, 0.2506, 0.8758]], "relaxed_in": "r²SCAN+rVV10", "starting_structure": "a calculated one from the Alexandria database"}, "values": {"formation_energy_with_its_atom_put_in_its_element_eV": 0.39, "the_same_with_no_atom_moved_eV": 0.68, "element_as": "fcc Cu (space group Fm-3m)", "change_of_net_moment_muB": null}, "ground_state": {"method": "r²SCAN+rVV10", "program": "dft", "energy_above_hull_meV_per_atom": 7, "magnetic_order": "none"}, "notes_on_the_results": {"notes": ["Relaxing moves the nearest atoms: 4 Se by 0.13 Å inwards.", "It has no moment in this cell, where both spins share an odd number of electrons equally, though a lone vacancy would have at least one unpaired. The crystal's gap in r²SCAN+rVV10 is 0.15 eV, and the vacancy leaves 1.0 holes in the valence band or near it. Electrons or holes crowd the band of so small a cell, and an estimate of that, 0.15 eV, has been taken off the energy. Even so, the vacancy's energy can lie 0.5 eV from a lone one's.", "A learned potential (PET-OMat) gave DFT its first guess, and found no other low minimum by pushing the atoms around this vacancy. Two further starting structures for DFT had a new bond between two of the vacancy's anions. Those gave no clearly lower form."]}, "run_times": {"this_property": ["The learned potential PET-OMat, relaxations of a supercell with a vacancy (63 atoms, 1 defect position): 39 s on 16 vCPUs (AMD EPYC).", "r²SCAN+rVV10 relaxation in a fixed cell, 4 runs (9 k-points): from 44 s (64 atoms, 4 steps) to 1.9 min (63 atoms, 8 steps) on 16 vCPUs (AMD EPYC), summing to 5.2 min.", "r²SCAN+rVV10 single point, 8 runs (63 atoms): from 24 s (9 k-points) to 2.8 min (32 k-points) on 16 vCPUs (AMD EPYC), summing to 11 min.", "r²SCAN+rVV10 single point (8 atoms, 72 k-points): 9 s on 4 vCPUs (AMD EPYC).", "Together these used 4.4 vCPU-hours.", "Its runs, timed or not, include those on the perfect crystal, but not any shared ones behind its element's energy."]}}